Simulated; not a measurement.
{"formula": "ZnInGaO4", "space_group": "R3m", "property": "a dopant's or impurity's charge states, levels and formation energy", "of": {"defect": "interstitial Si"}, "series": ["Guests between the atoms in ZnInGaO4 (R3m)", "Si between the atoms in different crystals"], "results": {"r²SCAN": {"method": {"name": "r²SCAN supercell at one k-point, searched from several starting structures in PBEsol, with more supplied afterwards, corrected for its size, and set against HSE06's band edges, with the energies of the states that are stable or nearly so from a larger supercell of 175 atoms", "program": "VASP 6.6.1 for the supercells and the alignment of the band edges, and our DFT code for the host's permittivities, gap in HSE06 and competing phases, with our own scripts for the search, the relaxations and the size correction", "known_error": "As it's run here, against 10 measured levels of interstitials (all in Si or Ge), this method was 0.08 eV off on average, or 7% of the gap (18% at worst), where guessing mid-gap is 27% off. Any that it didn't find in the gap (2) count as at its edge. That passed our mark. The tests of the method as it's run here weren't blind: the calculation, and our rules for which values count, were refined after results on those cases had been seen, though nothing was fitted to them. Formation energies were checked only for 8 interstitial 3d metals in Si, and were 0.43 eV (16%) from measured ones on average, and mostly too low.", "formation_energies": "They are VASP's, all lowered by 0.28 eV, which is our DFT code's difference from it on single points at a charge of +4, each with its own elements. That is because VASP's PAW files here are lighter."}, "values": {"host_band_gap_in_HSE06_eV": 3.03, "stable_charges": [4, 3, 2, 1, 0], "further_charges_may_be_stable": true, "transition_levels": [{"charges": "+4/+3", "above_valence_band_eV": null, "below_conduction_band_eV": null}, {"charges": "+3/+2", "above_valence_band_eV": null, "below_conduction_band_eV": null}, {"charges": "+2/+1", "rests_on": "a hydrogen-like model with r²SCAN's band mass", "above_valence_band_eV": 2.92, "below_conduction_band_eV": 0.11, "kind": "shallow donor"}, {"charges": "+1/0", "rests_on": "a hydrogen-like model with r²SCAN's band mass", "above_valence_band_eV": 3.0, "below_conduction_band_eV": 0.03, "kind": "shallow donor"}], "formation_energy_with_fermi_level_at_valence_band_top_eV": {"+4": -6.68, "+3": null, "+1": 1.42, "0": 4.42}, "formation_energy_with_fermi_level_in_mid_gap_eV": -0.63, "growth_for_these_energies": {"favours_the_defect": "most", "chemical_potentials_from_elements_at_0_K_eV": {"Si": -3.15}, "in_equilibrium_with": ["the phases into which the crystal would decompose, in its place", "solid InO from Alexandria", "solid ZnO from the Materials Project", "solid In₂O₃ from the Materials Project", "solid Zn₂SiO₄ from the Materials Project"]}, "unpaired_electrons": {"+4": 0, "+3": 1, "+2": 0}}, "bader_charges": {"method": "Bader's partition of r²SCAN's density in our DFT code, on VASP's structures and spins, in units of e. They are usually much smaller than formal charges.", "by_the_cell's_charge": {"+4": {"guest": 3.3, "nearest_neighbours": [{"element": "O", "count": 4, "in_the_perfect_crystal": -1.31}]}, "+3": {"guest": 3.3, "nearest_neighbours": [{"element": "O", "count": 4, "mean_charge": -1.51, "in_the_perfect_crystal": -1.31}]}, "+2": {"guest": 2.81, "nearest_neighbours": [{"element": "O", "count": 4, "mean_charge": -1.49, "in_the_perfect_crystal": -1.32}]}}}, "second_code": {"method": "Our DFT code repeated the stable states in r²SCAN as single points on VASP's structures and spins, with its own PAW files and its own energies of the elements. It then searched each for a lower electronic state, with the spin free and the atoms held. The structures, the band edges, any change in a larger supercell and any hydrogen-like estimate are taken from the first calculation, so those aren't checked.", "formation_energy_from_the_elements_in_mid_gap": {"VASP_eV": -3.5, "dft_eV": -3.77, "difference_as_percent": -7.9}, "search_by_charge": {"+4": "It found no state more than 0.05 eV lower.", "+3": "It found no state more than 0.05 eV lower.", "+2": "It found no state more than 0.05 eV lower."}}}, "HSE06": {"method": {"name": "HSE06 supercell at one k-point, with the atoms relaxed from where r²SCAN left them after a search in PBEsol, and from the structures that were supplied afterwards, and corrected for its size, with r²SCAN's changes of energy in a larger supercell of 175 atoms", "program": "Our DFT code, after the semilocal runs in VASP 6.6.1, with our own scripts for the search, the relaxations and the size correction", "known_error": "As it's run here, against 9 measured levels of interstitials (all in Si or Ge), this method was 0.13 eV off on average, or 12% of the gap (28% at worst), where guessing mid-gap is 26% off. Any that it didn't find in the gap (2) count as at its edge. That missed our pass mark, since it lacked over a fifth of the levels. It gave no value for 1 more. The tests of the method as it's run here weren't blind: the calculation, and our rules for which values count, were refined after results on those cases had been seen, though nothing was fitted to them."}, "values": {"host_band_gap_eV": 3.06, "stable_charges": [4, 3, 2, 1, 0], "further_charges_may_be_stable": true, "transition_levels": [{"charges": "+4/+3", "above_valence_band_eV": 2.34, "below_conduction_band_eV": 0.72, "doubt": "One of its states may have a widely spread carrier, so it is less sure"}, {"charges": "+3/+2", "above_valence_band_eV": 2.93, "below_conduction_band_eV": 0.13, "doubt": "One of its states may have a widely spread carrier, so it is less sure"}, {"charges": "+2/+1", "rests_on": "a hydrogen-like model with r²SCAN's band mass", "above_valence_band_eV": 2.95, "below_conduction_band_eV": 0.11, "kind": "shallow donor"}, {"charges": "+1/0", "rests_on": "a hydrogen-like model with r²SCAN's band mass", "above_valence_band_eV": 3.03, "below_conduction_band_eV": 0.03, "kind": "shallow donor"}]}}, "DD-RSH-CAM": {"method": {"name": "DD-RSH-CAM supercell at one k-point, with the atoms relaxed from where r²SCAN left them after a search in PBEsol, and from the structures that were supplied afterwards, and corrected for its size, with r²SCAN's changes of energy in a larger supercell of 175 atoms", "program": "Our DFT code, after the semilocal runs in VASP 6.6.1, with our own scripts for the search, the relaxations and the size correction", "known_error": "As it's run here, against 9 measured levels of interstitials (all in Si or Ge), this method was 0.23 eV off on average, or 20% of the gap (54% at worst), and mostly too high, where guessing mid-gap is 26% off. Any that it didn't find in the gap (2) count as at its edge. That missed our pass mark, since it lacked over a fifth of the levels. It gave no value for 1 more. The tests of the method as it's run here weren't blind: the calculation, and our rules for which values count, were refined after results on those cases had been seen, though nothing was fitted to them."}, "values": {"host_band_gap_eV": 4.49, "stable_charges": [4, 3, 2, 1, 0], "further_charges_may_be_stable": true, "transition_levels": [{"charges": "+4/+3", "above_valence_band_eV": 3.47, "below_conduction_band_eV": 1.01, "doubt": "One of its states may have a widely spread carrier, so it is less sure"}, {"charges": "+3/+2", "above_valence_band_eV": 4.04, "below_conduction_band_eV": 0.45, "doubt": "One of its states may have a widely spread carrier, so it is less sure"}, {"charges": "+2/+1", "rests_on": "a hydrogen-like model with r²SCAN's band mass", "above_valence_band_eV": 4.38, "below_conduction_band_eV": 0.11, "kind": "shallow donor"}, {"charges": "+1/0", "rests_on": "a hydrogen-like model with r²SCAN's band mass", "above_valence_band_eV": 4.46, "below_conduction_band_eV": 0.03, "kind": "shallow donor"}]}}}, "formation_energy_from_the_elements_in_mid_gap": {"about": "The guest comes from its element at 0 K, and any atom that it replaces returns to its own, so no compound limits their chemical potentials. The Fermi level is in the middle of HSE06's gap, and each method has its own lowest charge there. The elements have r²SCAN's structures and magnetic orders in each method, but for weak moments and moves worth under 0.05 eV, and any change that r²SCAN found in a larger supercell is added in each. Unless it's noted otherwise, the r²SCAN and rev-vdW-DF2 values are VASP's, shifted by our DFT code's difference from it on single points in r²SCAN. The HSE06 value comes from the same code and supercells as its levels, with no dispersion forces. The rev-vdW-DF2 value comes from single points in VASP on r²SCAN's structures and spins, at each charge within 0.5 eV of the lowest in r²SCAN. HSE06's and rev-vdW-DF2's formation energies haven't been checked against measurements. The shift of VASP's values is 0.28 eV downwards.", "r²SCAN": {"program": "VASP, shifted towards our DFT code", "charge": 4, "energy_eV": -3.77}, "HSE06": {"program": "our DFT code", "charge": 4, "energy_eV": -3.78, "by_charge_with_fermi_level_at_valence_band_top_eV": {"+4": -9.9, "+3": -7.56, "+2": -4.63}}, "rev-vdW-DF2": {"program": "VASP, shifted towards our DFT code", "charge": 4, "energy_eV": -3.53}, "agreement": {"on_the_sign": "they agree", "spread_eV": 0.25, "spread_as_percent_of_the_mean_size": 7}}, "explaining_quantities": {"about": "These are for the first supercell, and the charges that came out stable, except those whose energy is only an estimate. Each functional relaxes from the last one's structure, and stops once it's predicted to gain under 8 meV more (16 in r²SCAN, after its first step), so distances may be a few hundredths of an Å off its own minimum, or still the last one's. One k-point can split bonds that should be equal, by as much as 6% for a soft centre in a narrow gap, and so a splitting of that size doesn't show a real distortion. A guest's move off its site may be false too. Orbitals are Kohn–Sham ones at the supercell's one k-point, which misses the band edges, and count from that functional's own valence-band top with no correction for the cell's charge, so they aren't transition levels. The nearest atoms needn't all be bonded.", "host_band_edges_on_r²SCAN's_structure_with_the_mean_potentials_aligned": {"r²SCAN": {"valence_band_top_eV": 0.0, "conduction_band_bottom_eV": 1.76}, "HSE06": {"valence_band_top_eV": -0.96, "conduction_band_bottom_eV": 2.07}}, "host_static_permittivity_in_r²SCAN_principal_values": [9.4, 9.4, 13.0], "r²SCAN": {"moments_and_shares": "within VASP's atomic spheres", "by_charge": {"+4": {"nearest_atoms_Å": {"O": [1.63, 1.68, 1.68, 1.71]}, "largest_move_of_a_host_atom_Å": 2.49, "the_cell's_moment_μB": 0, "highest_filled_orbital": {"eV": -0.32, "percent_on_the_guest": 0}, "lowest_empty_orbital": {"eV": 2.43, "percent_on_the_guest": 0}}, "+3": {"is_settled": false, "nearest_atoms_Å": {"O": [1.65, 1.65, 1.68, 1.72]}, "largest_move_of_a_host_atom_Å": 2.43, "the_cell's_moment_μB": 1, "moment_on_the_guest_μB": 0.0, "highest_filled_orbital": {"eV": 2.15, "percent_on_the_guest": 0}, "lowest_empty_orbital": {"eV": 2.3, "percent_on_the_guest": 0}}, "+2": {"nearest_atoms_Å": {"O": [1.69, 1.7, 1.7, 1.78]}, "largest_move_of_a_host_atom_Å": 1.33, "the_cell's_moment_μB": 0, "highest_filled_orbital": {"eV": 1.79, "percent_on_the_guest": 8}, "lowest_empty_orbital": {"eV": 2.94, "percent_on_the_guest": 4}}}}, "HSE06": {"moments_and_shares": "Hirshfeld's and Voronoi's, in our DFT code", "by_charge": {"+4": {"nearest_atoms_Å": {"O": [1.63, 1.68, 1.68, 1.7]}, "largest_move_of_a_host_atom_Å": 2.5, "the_cell's_moment_μB": 0, "highest_filled_orbital": {"eV": -0.25, "percent_on_the_guest": 0}, "lowest_empty_orbital": {"eV": 3.77, "percent_on_the_guest": 1}}, "+3": {"nearest_atoms_Å": {"O": [1.64, 1.65, 1.67, 1.68]}, "largest_move_of_a_host_atom_Å": 2.47, "the_cell's_moment_μB": 1, "moment_on_the_guest_μB": 0.01, "highest_filled_orbital": {"eV": 2.96, "percent_on_the_guest": 1}, "lowest_empty_orbital": {"eV": 3.64, "percent_on_the_guest": 1}}, "+2": {"nearest_atoms_Å": {"O": [1.7, 1.71, 1.71, 1.79]}, "largest_move_of_a_host_atom_Å": 1.33, "the_cell's_moment_μB": 0, "highest_filled_orbital": {"eV": 2.41, "percent_on_the_guest": 17}, "lowest_empty_orbital": {"eV": 4.22, "percent_on_the_guest": 4}}}}, "DD-RSH-CAM": {"moments_and_shares": "Hirshfeld's and Voronoi's, in our DFT code", "by_charge": {"+4": {"nearest_atoms_Å": {"O": [1.62, 1.66, 1.66, 1.68]}, "largest_move_of_a_host_atom_Å": 2.51, "the_cell's_moment_μB": 0, "highest_filled_orbital": {"eV": -0.15, "percent_on_the_guest": 0}, "lowest_empty_orbital": {"eV": 5.27, "percent_on_the_guest": 1}}, "+3": {"nearest_atoms_Å": {"O": [1.63, 1.63, 1.66, 1.66]}, "largest_move_of_a_host_atom_Å": 2.47, "the_cell's_moment_μB": 1, "moment_on_the_guest_μB": 0.01, "highest_filled_orbital": {"eV": 3.53, "percent_on_the_guest": 1}, "lowest_empty_orbital": {"eV": 5.12, "percent_on_the_guest": 1}}, "+2": {"nearest_atoms_Å": {"O": [1.69, 1.7, 1.7, 1.77]}, "largest_move_of_a_host_atom_Å": 1.3, "the_cell's_moment_μB": 0, "highest_filled_orbital": {"eV": 3.08, "percent_on_the_guest": 18}, "lowest_empty_orbital": {"eV": 5.69, "percent_on_the_guest": 4}}}}}, "structure": {"host": {"relaxed_in": "r²SCAN", "relaxed_by": "our DFT code", "cell": {"a": 3.311, "c": 25.765}, "sites": [["Zn", "3a", 0, 0, 0], ["In", "3a", 0, 0, 0.2157], ["Ga", "3a", 0, 0, 0.4317], ["O", "3a", 0, 0, 0.0977], ["O", "3a", 0, 0, 0.3553], ["O", "3a", 0, 0, 0.5074], ["O", "3a", 0, 0, 0.9235]], "starting_structure": "a calculated one from the Materials Project"}, "defect_in_r²SCAN": {"supercell_vectors_Å": [[-4.966, -8.601, 0.0], [4.966, -8.601, 0.0], [-1.655, -4.779, 8.588]], "the_16_nearest_atoms_from_the_guest_by_charge_Å": {"+4": [["O", 1.38, -0.8, 0.36], ["O", -0.03, 1.63, 0.4], ["O", -1.43, -0.78, 0.4], ["O", -0.19, 0.11, -1.69], ["O", -0.03, 0.02, 2.41], ["Zn", -1.97, 1.14, -1.16], ["Ga", -0.03, 1.92, 2.54], ["Ga", -1.68, -0.93, 2.54], ["Ga", 1.6, -0.92, 2.63], ["Zn", 3.21, 0.05, -0.08], ["Zn", 1.57, -2.81, -0.09], ["Zn", 1.68, 2.89, -0.05], ["Zn", -1.66, -2.9, -0.05], ["Zn", -3.55, -0.14, 0.11], ["Zn", -1.65, 3.16, 0.1], ["In", 0.03, 1.97, -3.16]], "+3, not settled": [["O", -1.37, -0.85, 0.34], ["O", 0.06, 1.61, 0.34], ["O", 1.41, -0.83, 0.35], ["O", 0.07, -0.04, -1.72], ["O", 0.09, -0.05, 2.29], ["Zn", 1.87, -1.04, -1.52], ["Ga", -1.54, -1.01, 2.54], ["Ga", 0.1, 1.84, 2.54], ["Zn", -3.16, -0.06, -0.17], ["Zn", -1.56, 2.78, -0.16], ["Ga", 1.76, -1.01, 2.48], ["Zn", -1.56, -2.93, -0.1], ["Zn", 1.75, 2.82, -0.11], ["In", 0.12, 1.85, -3.07], ["In", -1.54, -1.03, -3.08], ["Zn", 1.79, -3.25, -0.06]], "+2": [["O", 1.46, -0.84, 0.01], ["O", 0.01, 1.7, -0.04], ["O", -1.47, -0.86, -0.04], ["O", 0.01, -0.01, -1.78], ["In", -0.03, 0.01, 2.47], ["Ga", -0.04, 2.0, -2.01], ["Ga", -1.75, -0.97, -2.0], ["Ga", 1.73, -1.0, -2.03], ["O", 1.87, 1.09, 2.38], ["O", -0.01, -2.17, 2.37], ["O", -1.92, 1.1, 2.39], ["In", 3.29, 0.02, 1.15], ["In", 1.62, -2.87, 1.15], ["In", 1.66, 2.86, 1.16], ["In", -1.65, -2.87, 1.16], ["In", -1.7, 2.86, 1.16]]}}}, "notes": {"on all the methods": ["Charges from +4 to 0 were calculated, in a supercell of 63 atoms whose images lie 9.9 Å apart. There, at one mean-value k-point, away from Γ, VASP relaxed 125 defect structures with PBEsol, and then, with r²SCAN, the best at each charge that the defect held. A relaxation stops, often at its first step in the second functional, once it is predicted to gain under 4 meV more in the first or 8 meV in the second (16 after its first step), and that gain is counted. One that runs out of steps may have up to 50 meV left. The size correction (after Kumagai and Oba) uses a static permittivity of 9.4 to 13.0 by axis. Of the structures in PBEsol, 72 began from random places, at charges of +4, +3 and +2, and two of these came to no usable end. An earlier best structure at each such charge was also relaxed further in PBEsol, towards a tolerance of 0.2 meV. Where PBEsol left other forms near the best there, the lowest few were relaxed in r²SCAN too. Last, two in PBEsol began from the best structure of a nearby charge. That stage, with its finds carried to nearby charges, lowered the first supercell's own state by 0.61 eV at +4 and 0.64 eV at +3. Since the first supercell's size can decide between close structures, two more of them, at charges of +4 and +2, were relaxed in r²SCAN in a larger one too. No clearly lower state came of that. After all that, one more structure was supplied, since earlier runs suggested a lower state or a further stable charge. At +4 there was one that this study's own search had found and set aside, since atoms that it pushes outwards end in the far half of the first supercell. That one was relaxed in r²SCAN in the first supercell and, if it was sound there, in the larger one, which decides. At +4 it gave no clearly lower state that is counted in r²SCAN. A form that had been set aside was also relaxed in PBEsol at any nearby charges that the defect held, and was supplied there only if it then seemed likely to win.", "No run was made at a negative charge, since the search stops where PBEsol shows no level of the defect's own for more electrons, so such a state isn't ruled out.", "But for what was supplied, only its likeliest places and some random ones were calculated, so a lower one may have been missed.", "A guest that takes a host atom's site, and leaves that atom between the others, can count as this defect too, but the search often misses such forms. The values aren't compared with those of the two as separate defects, which may cost less.", "At a charge of +4 and +3 it has in effect taken one Zn's site in the first supercell, so the atom without a site is the host's.", "Only the nearest neighbours are listed, so longer bonds may be left out.", "Every value leaves out spin–orbit coupling, which in r²SCAN narrows the host's gap by 0.02 eV (1%).", "The host was relaxed with its symmetry kept. On a coarser k-mesh that both codes took, VASP's gap with the supercell's PAW files differs from our DFT code's in HSE06 by −0.051 eV (−1.7%), and in DD-RSH-CAM by −0.065 eV (−1.5%). The conduction-band bottom is set by our DFT code's gap, so depths below it from VASP's cells would change by as much against VASP's own.", "DD-RSH-CAM's share of exact exchange comes from the electronic permittivity in r²SCAN, and wasn't made self-consistent. Fitted to the screening in the random-phase approximation on r²SCAN's bands, its inverse range is 1.45 Å⁻¹.", "The search can still miss a lower structure. In 91 settled defects of a random sample, twelve further random starting structures at each charge that they held lowered the least energy at some Fermi level by over 0.1 eV in 11, in r²SCAN's first supercell. The median of those falls was 0.4 eV (17% of the gap), and the largest 1.9 eV. Counting unstable charges too, 27 of 424 states fell by over 0.1 eV. This record's search had one more round than was tested there, and how often that still misses a structure wasn't measured.", "To scale any error here, 0.1 eV is 3.3% of this crystal's gap in HSE06. The tests and other runs of ours that the methods' notes cite mostly used earlier builds of the programs."], "on r²SCAN": ["Aligned by the mean electrostatic potential, HSE06's valence-band top lies 0.96 eV below r²SCAN's, and its conduction-band bottom 0.32 eV above r²SCAN's, whose gap is 1.76 eV with the supercell's settings. Unless it is said below, a deep level stays put while those edges move, so its depth changes by that edge's shift.", "With r²SCAN, VASP also relaxed the states that are stable or nearly so in a larger supercell, of 175 atoms whose images lie 12.8 Å apart, and corrected them likewise. That changed their energies by +0.05 eV at +4, −0.02 eV at +3 and −0.29 eV at +2. The results include those changes, while the structures and the relaxation that follows a capture are the first cell's. Any other charge takes the change of the nearest one that was repeated. Counting from the valence-band top, the first cell alone gave (+4/+3) at 2.64 eV; (+3/+2) at 2.89 eV; (+2/+1) shallow, about 0.11 eV from the conduction-band bottom by a hydrogen-like model; (+1/0) shallow, about 0.029 eV from the conduction-band bottom by a hydrogen-like model. Not all of that is settled. A still larger cell might move (+3/+2) by up to as much again, either way.", "The level (+2/+1) is shallow: no deeper state of its electron was found by a search that began in PBEsol, and a hydrogen-like model with a calculated band mass of 0.23 free-electron masses binds it by roughly 0.11 eV. The level (+1/0) is shallow: no deeper state of its electron was found by a search that began in PBEsol, and a hydrogen-like model with a calculated band mass of 0.23 free-electron masses binds it by roughly 0.029 eV. At a charge of +3 the electron has a wide orbital made of the band's own states, so that electron's energy is counted from the conduction-band bottom, and moves with it from r²SCAN to HSE06. It isn't clear whether one of its orbitals shifts with a band edge from r²SCAN to HSE06, which leaves its level (+4/+3) and its level (+3/+2) unsettled.", "At a charge of +2, it has 4 O at 1.69 to 1.78 Å, and one In atom has moved 1.3 Å away from it. At a charge of +3, with one unpaired electron, it has 4 O at 1.65 to 1.72 Å, and one Zn atom has moved 2.4 Å away from it. At a charge of +4, it has 4 O at 1.63 to 1.71 Å, and one Zn atom has moved 2.5 Å away from it.", "These energies put the crystal 22 meV per atom above its competing phases of other formulas, which is within the functional's error, so it is taken as level with them, which narrows the chemical potentials' range or fixes them. From its element at 0 K, whatever else that would form, it costs 3.15 eV less.", "The following capture's numbers are only for information, and aren't settled, since the energy of one of its two charges isn't. At a charge of +3 the defect can capture a hole from the valence-band top, which frees 2.57 eV. Its luminescence isn't settled, since too much of its relaxation depends on how the final state lies in the supercell, so these numbers are only for information. The atoms then rearrange, by 20.2 amu^½ Å in mass-weighted distance, and give 0.47 eV to phonons, so the emission peaks at 2.10 eV. Of that relaxation, 0.46 eV is the correction for the cell's size, mostly for the ions' polarisation beyond it. The motion and its forces are only those within the cell. An atom moves by 1.5 Å or more, even to the nearest copy of the final structure. They relax too little within the cell for the phonons' energy to be told from noise, but by a classical estimate the band is 0.37 eV wide at half its height at 300 K. The two states' parabolas cross 2.4 eV up, which is the classical barrier to capture without light. Any error in HSE06's gap passes into these energies. The two charges' structures weren't found in matching places and orientations, and copies that are alike in the crystal can differ in energy in this supercell at its one k-point. So the final state was relaxed again from its copy nearest the initial structure, and ended 0.12 eV higher. The relaxation above is to the state as first found, and is unsure by at least that difference, which is 25% of it.", "These further numbers aren't settled. States at a charge of +1 and 0 aren't counted, since some of the charge is in a band. If they are counted, then by r²SCAN's own states, at +4, +3, +2, +1 and 0, (+1/0) lies 0.34 eV inside the conduction band, and (+2/+1) lies 1.35 eV inside the conduction band. A carrier in a wide orbital is counted from its band edge there, and moves with it from r²SCAN to HSE06. The energy of so spread an electron depends on the cell. At its one k-point, the perfect crystal's lowest empty level lies 0.97 eV above the conduction-band bottom.", "These numbers aren't settled, and are only for information. With the Fermi level at the valence-band top, the formation energy came out at −4.11 eV at a charge of +3. Counted from the valence-band top, the runs put the level (+4/+3) at 2.57 eV and the level (+3/+2) at 2.62 eV.", "O₂ is taken as no richer than at 1000 K and 1 bar, and all else is at 0 K. With the Fermi level less than 1.67 eV above the valence-band top its energy is below zero, so it would form until it had pushed the Fermi level back.", "The size correction reaches 3.5 eV in the first supercell, so the energy at a charge of +4 and +3 is less sure. HSE06 often makes so wide a gap too narrow, by a few tenths of an eV or, in the widest, by over 2 eV, so levels may lie further from one edge or both than is given, and one just inside the true gap may be missed. The edges' error also passes into the formation energies of charged states, and of those with a shallow or localised carrier.", "The chemical potentials rest on energies at 0 K in r²SCAN, by our DFT code, of the elements, the host and any competing phases, each relaxed within its symmetry and searched for lower magnetic states in small cells. Those phases were picked from lists of known and predicted crystals by earlier calculations and learned potentials' estimates, so one may have been missed. Unmeasured cells that seem to be only the host with a little of the guest weren't counted.", "The potentials depend on a compound of which our lists have no measured structure. If it isn't really so stable, the defect would usually cost less.", "Between the charges +4 and +3 this Si's Bader charge changes by only 0.01 e, so the carriers that make that difference probably lie mostly on the host's atoms."], "on HSE06": ["Our DFT code then relaxed the perfect cell and five of the defect's structures in HSE06, on the same lattice. The perfect cell's atoms moved by up to 0.01 Å, which gained 0.02 eV, and the defect's structures were given the same moves beforehand. The valence-band top and the gap of 3.06 eV are HSE06's by our DFT code for the crystal's own cell, whose atoms were relaxed likewise, but on a k-mesh and with its symmetry kept. That widened the gap by 0.03 eV.", "A carrier that is widely spread in r²SCAN isn't shown to be localised in the hybrid. Such an electron's level is less sure.", "At each structure's end our DFT code searched for a lower electronic state, with the net spin free. The atoms were held in that search, so it can miss a state that is lower only once they have moved. For the states that count it found none more than 0.03 eV lower.", "Last, this hybrid relaxed the defect straight from each supplied structure. At +4 that gave no clearly lower state that is counted.", "With r²SCAN, VASP also relaxed the states that are stable or nearly so in a larger supercell, of 175 atoms whose images lie 12.8 Å apart, and corrected them likewise. That changed their energies by +0.05 eV at +4, −0.02 eV at +3 and −0.29 eV at +2. HSE06 wasn't run in that cell, and its energies at those charges are given the same changes. A still larger cell might move a level by up to as much again, either way. Any other charge takes the change of the nearest one that was repeated.", "As the Fermi level rises through the gap, the defect's charge goes from +4 to +3, then +2, then +1, then 0. (+4/+3) lies 2.34 eV above the valence-band top and 0.72 eV below the conduction-band bottom. (+3/+2) lies 2.93 eV above the valence-band top and 0.13 eV below the conduction-band bottom. (+2/+1) is shallow: no deeper state of its electron was found, and a hydrogen-like model with a calculated band mass of 0.23 free-electron masses binds it by roughly 0.11 eV. (+1/0) is shallow: no deeper state of its electron was found, and a hydrogen-like model with a calculated band mass of 0.23 free-electron masses binds it by roughly 0.029 eV. No negative state was found to be stable in the gap.", "Counting from the valence-band top, the study from r²SCAN's energies, in HSE06's gap of 3.03 eV on r²SCAN's structure, has (+4/+3) at 2.57 eV; (+3/+2) at 2.62 eV; (+2/+1) shallow, about 0.11 eV from the conduction-band bottom by a hydrogen-like model; (+1/0) shallow, about 0.029 eV from the conduction-band bottom by a hydrogen-like model. Not all of that study's levels are settled.", "At a charge of +2, it has 4 O at 1.70 to 1.79 Å, and one In atom has moved 1.3 Å away from it. At a charge of +3, with one unpaired electron, it has 4 O at 1.64 to 1.68 Å, and one Zn atom has moved 2.5 Å away from it. At a charge of +4, it has 4 O at 1.63 to 1.70 Å, and one Zn atom has moved 2.5 Å away from it.", "In HSE06 some of the charge is in a band at a charge of +1, so that state is left out.", "The defect's own relaxation in HSE06 gained 0.04 eV at +4, 0.08 eV at +3 and 0.06 eV at +2.", "The following capture's numbers are only for information, and aren't settled, since a carrier has a wide orbital, which so small a cell confines. At a charge of +3 the defect can capture a hole from the valence-band top, which frees 2.34 eV. The atoms then rearrange, by 20.7 amu^½ Å in mass-weighted distance, and give 0.55 eV to phonons, so the emission peaks at 1.79 eV. Of that relaxation, 0.47 eV is the correction for the cell's size, mostly for the ions' polarisation beyond it. The motion and its forces are only those within the cell. An atom moves by 1.5 Å or more, even to the nearest copy of the final structure. They relax too little within the cell for the phonons' energy to be told from noise, but by a classical estimate the band is 0.40 eV wide at half its height at 300 K. As it came, that energy is 120 meV, for a Huang–Rhys factor of 4.6, which is only for information. The two states' parabolas cross 1.5 eV up, which is the classical barrier to capture without light. Any error in HSE06's gap passes into these energies. The two charges' structures weren't found in matching places and orientations, and copies that are alike in the crystal can differ in energy in this supercell at its one k-point. So the final state was relaxed again from its copy nearest the initial structure, and ended 0.13 eV higher. The relaxation above is to the state as first found, and is unsure by at least that difference, which is 23% of it.", "These further numbers aren't settled. A state at a charge of +1 isn't counted, since some of the charge is in a band. If it is counted, then by HSE06's own states, at +4, +3, +2 and +1, (+2/+1) lies 0.54 eV inside the conduction band. The energy of so spread an electron depends on the cell. At its one k-point, the perfect crystal's lowest empty level lies 0.99 eV above the conduction-band bottom, and the electron gains up to 0.18 eV by exchange with itself.", "A shallow level's depth isn't the hybrid's own, since the model takes the mass and permittivity that the study in r²SCAN used. HSE06 often makes so wide a gap too narrow, by a few tenths of an eV or, in the widest, by over 2 eV, so levels may lie further from one edge or both than is given, and one just inside the true gap may be missed."], "on DD-RSH-CAM": ["Our DFT code then relaxed the perfect cell and five of the defect's structures in DD-RSH-CAM, on the same lattice. The perfect cell's atoms moved by up to 0.02 Å, which gained 0.06 eV, and the defect's structures were given the same moves beforehand. The valence-band top and the gap of 4.49 eV are DD-RSH-CAM's by our DFT code for the crystal's own cell, whose atoms were relaxed likewise, but on a k-mesh and with its symmetry kept. That widened the gap by 0.06 eV. DD-RSH-CAM's share of exact exchange falls from 100% at short range to 24% at long range, which is the inverse of the crystal's electronic permittivity, and is half way between at 0.3 Å.", "A carrier that is widely spread in r²SCAN isn't shown to be localised in the hybrid. Such an electron's level is less sure.", "At each structure's end our DFT code searched for a lower electronic state, with the net spin free. The atoms were held in that search, so it can miss a state that is lower only once they have moved. For the states that count it found none more than 0.03 eV lower.", "Last, this hybrid relaxed the defect straight from each supplied structure. At +4 that gave no clearly lower state that is counted.", "With r²SCAN, VASP also relaxed the states that are stable or nearly so in a larger supercell, of 175 atoms whose images lie 12.8 Å apart, and corrected them likewise. That changed their energies by +0.05 eV at +4, −0.02 eV at +3 and −0.29 eV at +2. DD-RSH-CAM wasn't run in that cell, and its energies at those charges are given the same changes. A still larger cell might move a level by up to as much again, either way. Any other charge takes the change of the nearest one that was repeated.", "As the Fermi level rises through the gap, the defect's charge goes from +4 to +3, then +2, then +1, then 0. (+4/+3) lies 3.47 eV above the valence-band top and 1.01 eV below the conduction-band bottom. (+3/+2) lies 4.04 eV above the valence-band top and 0.45 eV below the conduction-band bottom. (+2/+1) is shallow: no deeper state of its electron was found, and a hydrogen-like model with a calculated band mass of 0.23 free-electron masses binds it by roughly 0.11 eV. (+1/0) is shallow: no deeper state of its electron was found, and a hydrogen-like model with a calculated band mass of 0.23 free-electron masses binds it by roughly 0.029 eV. No negative state was found to be stable in the gap.", "Counting from the valence-band top, the study from r²SCAN's energies, in HSE06's gap of 3.0 eV, has (+4/+3) at 2.57 eV; (+3/+2) at 2.62 eV; (+2/+1) shallow, about 0.11 eV from the conduction-band bottom by a hydrogen-like model; (+1/0) shallow, about 0.029 eV from the conduction-band bottom by a hydrogen-like model. That puts (+4/+3) 0.46 eV and (+3/+2) 0.41 eV below HSE06's conduction-band bottom. Not all of that study's levels are settled.", "At a charge of +2, it has 4 O at 1.69 to 1.77 Å, and one In atom has moved 1.3 Å away from it. At a charge of +3, with one unpaired electron and 33% of the atoms' spin on one In and one Zn, it has 4 O at 1.63 to 1.66 Å, and one Zn atom has moved 2.5 Å away from it. At a charge of +4, it has 4 O at 1.62 to 1.68 Å, and one Zn atom has moved 2.5 Å away from it.", "In DD-RSH-CAM some of the charge is in a band at a charge of +1, so that state is left out.", "The defect's own relaxation in DD-RSH-CAM gained 0.11 eV at +4, 0.18 eV at +3 and 0.09 eV at +2.", "The following capture's numbers are only for information, and aren't settled, since a carrier has a wide orbital, which so small a cell confines. At a charge of +3 the defect can capture a hole from the valence-band top, which frees 3.47 eV. The atoms then rearrange, by 20.8 amu^½ Å in mass-weighted distance, and give 0.76 eV to phonons, so the emission peaks at 2.72 eV. Of that relaxation, 0.51 eV is the correction for the cell's size, mostly for the ions' polarisation beyond it. The motion and its forces are only those within the cell. An atom moves by 1.5 Å or more, even to the nearest copy of the final structure. By the forces that set off that motion, the phonons' mean energy is 85 meV, and so the Huang–Rhys factor is 8.8. That makes the band 0.60 eV wide at half its height in the cold, and 0.62 eV at 300 K. The two states' parabolas cross 2.4 eV up, which is the classical barrier to capture without light. Any error in DD-RSH-CAM's gap passes into these energies. The two charges' structures weren't found in matching places and orientations, and copies that are alike in the crystal can differ in energy in this supercell at its one k-point. So the final state was relaxed again from its copy nearest the initial structure, and ended 0.14 eV higher. The relaxation above is to the state as first found, and is unsure by at least that difference, which is 19% of it.", "These further numbers aren't settled. A state at a charge of +1 isn't counted, since some of the charge is in a band. If it is counted, then by DD-RSH-CAM's own states, at +4, +3, +2 and +1, (+2/+1) lies 0.25 eV inside the conduction band. The energy of so spread an electron depends on the cell. At its one k-point, the perfect crystal's lowest empty level lies 1.03 eV above the conduction-band bottom, and the electron gains up to 0.48 eV by exchange with itself.", "A shallow level's depth isn't the hybrid's own, since the model takes the mass and permittivity that the study in r²SCAN used. In our tests on oxides of Zn, Cd or main-group metals, DD-RSH-CAM's gap was usually wider than the measured one, in nine of them by 0.7 eV on average. So this gap may be too wide, and levels may lie nearer one edge or both than is given."]}, "run_times": ["HSE06 single point, with a search for lower states, in our DFT code, 2 runs (63 to 64 atoms): 171 to 269 s each on 8 vCPUs (AMD EPYC, Intel Xeon).", "HSE06 relaxation, with a search for lower states, in our DFT code, 4 runs (63 to 64 atoms): 124 to 583 s each on 8 vCPUs (AMD EPYC, Intel Xeon).", "HSE06 band edges of the host in our DFT code (7 atoms): 11 s on 16 vCPUs (AMD EPYC).", "HSE06 relaxation of the host's own cell in our DFT code (7 atoms): 36 s on 8 vCPUs (AMD EPYC).", "HSE06 band edges of the host in our DFT code (7 atoms): 19 s on 8 vCPUs (AMD EPYC).", "HSE06 relaxation, with a search for lower states, in our DFT code, 3 runs (64 atoms): 17 to 26 s each on one H200.", "DD-RSH-CAM single point, with a search for lower states, in our DFT code, 2 runs (63 to 64 atoms): 296 to 630 s each on 8 vCPUs (AMD EPYC, Intel Xeon).", "DD-RSH-CAM relaxation, with a search for lower states, in our DFT code, 4 runs (63 to 64 atoms): 214 to 1,404 s each on 8 vCPUs (AMD EPYC, Intel Xeon).", "DD-RSH-CAM band edges of the host in our DFT code (7 atoms): 19 s on 16 vCPUs (AMD EPYC).", "DD-RSH-CAM relaxation of the host's own cell in our DFT code (7 atoms): 60 s on 8 vCPUs (AMD EPYC).", "DD-RSH-CAM band edges of the host in our DFT code (7 atoms): 63 s on 8 vCPUs (Intel Xeon).", "DD-RSH-CAM relaxation, with a search for lower states, in our DFT code, 3 runs (64 atoms): 27 to 35 s each on one H200.", "HSE06 single point of a reference in our DFT code (2 atoms): 11 s on 8 vCPUs (AMD EPYC).", "r²SCAN single point, with a search for lower states, in our DFT code, 4 runs (63 to 64 atoms): 30 to 134 s each on 8 vCPUs (AMD EPYC, Intel Xeon).", "r²SCAN single point of a reference in our DFT code (2 atoms): 3 s on 8 vCPUs (AMD EPYC)."]}